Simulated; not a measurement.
{"formula": "HgAsP", "space_group": "R3m", "property": "spin–orbit splittings at the band edges", "method": {"name": "r²SCAN with spin–orbit coupling", "program": "dft", "known_error": "In our tests on 11 semiconductors with no atom heavier than tellurium, r²SCAN's split-off energies were typically 5% under the measured ones (in Carrier and Wei, arXiv:cond-mat/0403409), while its gaps are usually too narrow, and its spin splittings have had only one test against measurement (Sakano et al., arXiv:1205.3005)."}, "notes": ["The bands, and so the gap, were made self-consistent with spin–orbit coupling, with no atom moved.", "Coordinates of k are in the reciprocal axes of the conventional cell.", "The remaining notes are on the crystal's structure and ground state.", "Without spin–orbit coupling, a narrow gap in r²SCAN+rVV10 of a compound of Sb, Te, Hg or Tl can be too wide as well as too narrow."], "structure": {"cell": {"a": 3.414, "c": 22.035}, "sites": [["Hg", "3a", 0, 0, 0], ["As", "3a", 0, 0, 0.4755], ["P", "3a", 0, 0, 0.2016]], "relaxed_in": "r²SCAN+rVV10", "starting_structure": "a calculated one from the Alexandria database"}, "values": {"r²SCAN_gap_without_the_coupling_eV": 0.58, "r²SCAN_gap_with_the_coupling_eV": 0.52, "valence_top_at": "Γ", "conduction_bottom_at": "zone-boundary point k = (0, 0.5, 1)", "valence_spin_splitting_meV": 0, "valence_spin_splitting_coefficient_α_eV_Å": "under 0.05", "conduction_spin_splitting_meV": 0, "conduction_spin_splitting_coefficient_α_eV_Å": 0.08}, "ground_state": {"method": "r²SCAN+rVV10", "program": "dft", "energy_above_hull_meV_per_atom": 62, "magnetic_order": "none"}, "notes_on_the_results": {"notes": ["Without the coupling, neither edge is a threefold level that lies clear of the other bands, so no split-off energy is given.", "Spins at the valence edge: the band's two branches lie within 1 meV of each other. Near Γ they have no splitting that is linear in k, or one with a coefficient under 0.05 eV Å.", "Spins at the conduction edge: the band's two branches lie within 1 meV of each other. Near the zone-boundary point k = (0, 0.5, 1) they part by 2αk, with a linear coefficient α of 0.08 eV Å roughly along [1 3 1] and next to nothing across it. The spins keep mostly to one axis, along [1 0 0]. Their component along it makes up 98% of their squared length, with each direction of k weighted by its splitting squared. By the same measure, Rashba's pattern makes up 39%. The points that are equivalent to it, or nearly, have other axes, and over them all the share is 50%."]}, "run_times": {"this_property": ["r²SCAN single point, 2 runs (3 atoms): 4 s (121 k-points) and 6 s (578 k-points) on 4 vCPUs (AMD EPYC).", "r²SCAN single point with band energies, 2 runs (3 atoms, 432 k-points): 7 s (bands at 67 k-points) and 9 s (bands at 181 k-points) on 4 vCPUs (AMD EPYC).", "r²SCAN+SOC single point with band energies (3 atoms, 256 k-points, with a search for the band edges over many further k-points): 15 s on 4 vCPUs (AMD EPYC).", "Together these used 2.7 vCPU-minutes."]}}